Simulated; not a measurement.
{"formula": "ZrNbGe", "space_group": "P4/nmm", "property": "electric field gradients and quadrupole couplings", "method": {"name": "r²SCAN", "program": "dft", "known_error": "In our tests on 74 crystals, 83 quadrupole couplings of various elements lay typically 10% from the measured ones, and within 25% four times in five, though small ones can be far off."}, "notes": ["The gradients are for atoms at rest. Vzz is the tensor's principal value of largest size. A coupling is the size of eQVzz/h, for the isotope's tabulated quadrupole moment Q (Stone, IAEA, INDC(NDS)-0833, 2021)."], "caution": "Some of these results are doubtful; see the notes after them.", "structure": {"origin_choice": 2, "cell": {"a": 3.85, "c": 7.568}, "sites": [["Zr", "2c", 0.25, 0.25, 0.3629], ["Nb", "2a", 0.75, 0.25, 0], ["Ge", "2c", 0.25, 0.25, 0.7372]], "relaxed_in": "r²SCAN", "starting_structure": "a calculated one from the Alexandria database"}, "values": {"sites": {"Zr": {"Vzz_1e21_V_per_m2": -5.78, "asymmetry": 0.0, "isotope": "91Zr", "quadrupole_coupling_size_MHz": 24.6, "highest_NQR_line_MHz": 7.38}, "Nb": {"Vzz_1e21_V_per_m2": -0.26, "asymmetry": 0.0, "Vzz_axis": "along c", "isotope": "93Nb", "quadrupole_coupling_size_MHz": 2.03, "highest_NQR_line_MHz": 0.338}, "Ge": {"Vzz_1e21_V_per_m2": -2.46, "asymmetry": 0.0, "isotope": "73Ge", "quadrupole_coupling_size_MHz": 11.7, "highest_NQR_line_MHz": 1.95}}}, "ground_state": {"method": "r²SCAN", "program": "dft", "energy_above_hull_meV_per_atom": 12, "magnetic_order": "none"}, "notes_on_the_results": {"notes": ["At Nb, a coarser mesh of k-points changes the gradient by 18%.", "By Löwdin's projections, Nb's d orbitals hold 4.37 electrons, and dxy + dx²−y² − (dxz + dyz)/2 − dz² is +0.15, with z along the axis of Vzz. These counts move charge from anions to cations, so they compare only between sites with like neighbours, and to about 0.03 electron. A positive imbalance makes Vzz more positive, but uneven p orbitals, which aren't counted, often outweigh it.", "At Zr and Ge, a coarser mesh of k-points may change the gradient by up to a quarter, or by 0.04 × 10²¹ V/m² where it is small.", "The remaining notes are on the crystal's structure and ground state.", "The crystal lies 12 meV per atom above another structure of this formula, one built by analogy with a form of ZrVGe, in space group I4/mmm."]}, "run_times": {"this_property": ["r²SCAN single point with electric field gradients (6 atoms, 3,584 k-points): 12 s on 16 vCPUs (Intel Xeon).", "r²SCAN single point with electric field gradients (6 atoms, 1,690 k-points): 37 s on 4 vCPUs (Intel Xeon).", "r²SCAN single point (6 atoms, 810 k-points): 24 s on 4 vCPUs (Intel Xeon).", "Together these used 7.3 vCPU-minutes."]}}